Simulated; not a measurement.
{"fragment": "Mo(C6H6)(CO)2", "formula": "MoC8H6O2", "covered_by": "O*, 20 in the cell, or 11.4 a nm²", "abbreviations": {"C6H6": "benzene, C6H6"}, "face": "Mo(110)", "about": "Part of a network of reactions for the thermal atomic layer deposition of Mo on itself. The slab was cut from the crystal at rev-vdW-DF2's lattice (a = 3.149 Å), and is 6.7 Å thick, with its lowest 50% of atoms held. In rev-vdW-DF2's tests of this slab with Cl, CO and an adatom, a finer k-mesh than the energies' moved an energy of adsorption by up to 0.03 eV (1.5%), a wider cell (where the site was the same) by 0.02 eV (0.8%), and more held layers by 0.02 eV (0.9%), where the percentages are of those energies' mean size. ", "method": "Plane-wave PAW DFT in our DFT code. rev-vdW-DF2 made the structures and vibrations, from starts that learned potentials proposed, and r²SCAN+rVV10, optB88-vdW and RPBE are single points on those structures. optB88-vdW is close kin to rev-vdW-DF2, so their agreement shows little. RPBE has no dispersion, so it binds large fragments too weakly, to the slab and to each other. A star marks what is adsorbed. Energies are electronic, with no zero-point energy unless they say so. PET-MAD ran with D3 dispersion. The slab is Mo100, with its lowest 50 atoms held, in a cell of 1.75 nm² by 25 Å, with a dipole correction. Its k-mesh is 2×2 shifted for structures and 3×3 for energies, which are extrapolated from a Gaussian smearing of 0.2 eV. Each energy had a search for lower electronic states. rev-vdW-DF2's also tested for a magnet, and the other methods have spin only where it found one. In a bond or a structure the slab's atoms are marked (s) and the layer's (l), and z is from the slab's highest atom under the layer alone. Atoms count as bonded within 1.22 times the sum of their covalent radii plus 0.1 Å, and hollows of different stacking aren't told apart. Wavenumbers are with the slab held still, so by the reduced mass the stretch of a bond to one of its atoms is too low, by up to about half where that atom is much the lighter. The layer is held still too, so the stretch of a heavy atom's bond to one of its light atoms can be several times too low. The layer's copies are spectators, and whatever the equation names is added to them. Every structure has that same count, which stay whole on the slab but are arranged anew, and its energy is taken against the layer alone, as its own search arranged it, which needn't be the lowest way. What is added can squeeze the spectators into the rest of a small cell, which can cost more than on a wide face at this coverage. Only a metal atom that is added, bare or in a complex, may bond to spectators, and not if one of its ligands is their like. Any other bond to one counts as another species, and so as another step. Whether such a layer would form, or last at a process's temperature, isn't tested here.", "the_layer_alone_in_rev-vdW-DF2": {"copies_by_their_bonds": {"O to 3 Mo": 16, "O to 4 Mo": 4}}, "known_errors": ["Against 9 binding energies of H, O and small molecules on Ru, Rh and Ir, derived from measurements, the mean absolute error was 0.33 eV (29% of the mean size) in rev-vdW-DF2, 0.49 (43%) in r²SCAN+rVV10, 0.33 (29%) in optB88-vdW and 0.29 (25%) in RPBE. In rev-vdW-DF2, all of them were too strong. RPBE's error is mostly that of NH₃ and two alkanes, which it binds too weakly or not at all. In rev-vdW-DF2, 7 differences between them of over 0.2 eV (0.61 on average) were 25% off, and 100% had the right sign. So rev-vdW-DF2 missed our pass mark (0.2 eV and 25%, with differences under 50% off and 85% right in sign). Trends between faces are barely tested. No measured case had a halogen, a precursor or a large ligand, or was on Mo or a compound.", "In all 26 whole reactions that were checked against tabulated enthalpies (of metal halides, carbonyls and RuO₄), all four methods put the way from the gaseous precursor to the film too far uphill, by a mean 1.6 to 1.9 eV a molecule (47% to 57% of the mean size). Their spread doesn't show this error, and how it's shared among the steps is unknown.", "That check is of clean faces. Among spectators only two values were checked, water's binding among O on Ru and CO's barrier to burning among O on Rh (with 0.44 of a layer, against the measured 0.5), and the mean absolute error was 0.18 eV (20% of the mean size) in rev-vdW-DF2, 0.33 (37%) in r²SCAN+rVV10, 0.18 (21%) in optB88-vdW and 0.27 (30%) in RPBE. These are too few for a pass.", "A lower arrangement may exist. A fragment that is no step's reactant has seldom had such a start.", "Of 161 random states and tops on covered faces, a search twice as long from another seed found one lower by over 0.1 eV for 29 (18%), by 1.12 eV at most, and only a higher one for 25. It found one for 1 of the 2 that had none.", "In 14 random cases with no spin in the narrower cells, VASP's r²SCAN+rVV10 gave the saddles' heights over their two ends within 0.008 eV of this program's on average (1.0% of their mean size), and 0.04 eV at worst."], "search": "The learned potential PET-MAD relaxed 73 starts, and then 32 changes to the lowest. Some were set aside, as it broke up (1 start). Another learned potential relaxed the lowest again. DFT relaxed 4 of the proposed structures.", "reaction": "Mo(solid) + 8 CH4(g) + 2 H2O(g) → Mo(C6H6)(CO)2* + 15 H2(g)", "its_energy_eV": {"covered": {"rev-vdW-DF2": 7.81, "r²SCAN+rVV10": 8.78, "optB88-vdW": 7.69, "RPBE": 11.38, "range": "3.69 eV, 41% of their mean size (1.09 eV without RPBE)", "signs": "agree"}, "clean": {"rev-vdW-DF2": 5.95, "r²SCAN+rVV10": 6.92, "optB88-vdW": 5.85, "RPBE": 8.95}}, "rise_from_the_clean_face_eV": {"rev-vdW-DF2": 1.87, "r²SCAN+rVV10": 1.87, "optB88-vdW": 1.84, "RPBE": 2.43, "range": "0.59 eV, 29% of their mean size (0.03 eV without RPBE)", "signs": "agree"}, "in_rev-vdW-DF2": {"bonded": "Mo to 4 Mo; C to 4 Mo; O to 2 Mo; C to 3 Mo; O to 1 Mo", "bonded_on_the_clean_face": "Mo to 4 Mo; C to 3 Mo (×2); O to 2 Mo (×2)", "bonds_to_the_slab_Å": {"Mo1–Mo(s)": [2.6, 2.73, 3.04, 3.14], "C14–Mo(s)": [2.03, 2.15, 2.57, 2.68], "O15–Mo(s)": [2.16, 2.16], "C16–Mo(s)": [2.25, 2.28, 2.4], "O17–Mo(s)": [2.16]}, "own_bonds_Å": {"Mo1–C2": 2.39, "Mo1–C4": 2.42, "C2–C4": 1.42, "Mo1–C6": 2.38, "C4–C6": 1.41, "Mo1–C8": 2.35, "C6–C8": 1.42, "Mo1–C10": 2.35, "C8–C10": 1.41, "Mo1–C12": 2.36, "C2–C12": 1.42, "C10–C12": 1.42, "Mo1–C14": 2.17, "C14–O15": 1.34, "Mo1–C16": 2.02, "C16–O17": 1.27}, "bader_charge_e": -1.13, "bader_charges_e": {"Mo1": 0.96, "C2": -0.09, "C4": -0.07, "C6": -0.1, "C8": -0.09, "C10": -0.07, "C12": -0.09, "C14": -0.18, "O15": -1.04, "C16": 0.11, "O17": -1.08}, "work_function_eV": {"the_layer_alone": 6.07, "with_it": 5.08}, "wavenumbers_cm-1": "57 76 93 142 159 167 224 287 308 316 321 343 380 395 404 414 417 453 488 532 585 587 595 640 777 878 887 941 960 966 977 1000 1002 1011 1105 1137 1142 1148 1322 1344 1356 1428 1435 1487 1498 3099 3102 3109 3115 3118 3129", "to_the_nearest_spectators_Å": ["O15–O(l) 2.61", "C16–O(l) 2.64", "C16–O(l) 2.72"], "structure_Å": "Mo1 0.00 0.00 2.05; C2 1.51 1.20 3.46; H3 2.44 1.69 3.17; C4 0.30 1.93 3.47; H5 0.30 2.97 3.15; C6 -0.91 1.30 3.81; H7 -1.85 1.85 3.74; C8 -0.93 -0.07 4.20; H9 -1.87 -0.57 4.43; C10 0.29 -0.79 4.25; H11 0.29 -1.85 4.50; C12 1.50 -0.16 3.86; H13 2.42 -0.75 3.82; C14 -1.99 -0.02 1.18; O15 -3.23 -0.37 1.57; C16 0.59 -1.88 1.59; O17 0.70 -3.05 2.06; Mo(s) -1.64 1.64 0.08; Mo(s) -0.75 -1.21 -0.12; Mo(s) 1.16 1.30 -0.05; Mo(s) 1.96 -1.22 -0.08; Mo(s) -4.30 0.73 0.06; Mo(s) -3.39 -1.82 -0.02; Mo(s) 0.16 -3.68 0.07; O(l) -5.78 0.01 1.21; O(l) -1.81 -2.78 0.93; O(l) 3.25 -2.21 1.12"}, "run_times": ["a search for a fragment's layers with the learned potential PET-MAD (137 atoms): 3,365 s on 16 vCPUs (AMD EPYC).", "anneals by molecular dynamics, and relaxations with a learned potential, and not DFT (120 atoms): 127 s on one shared H100.", "relaxations with a learned potential, and not DFT, 2 runs (120 to 137 atoms): 2 s each on one shared H100.", "rev-vdW-DF2 relaxation of a slab in our DFT code, 9 runs (120 to 137 atoms): 97 to 1,463 s each on 16 vCPUs (AMD EPYC, Intel Xeon).", "rev-vdW-DF2 single point on a slab in our DFT code, with a search for lower electronic states, 3 runs (120 atoms): 42 to 709 s each on 16 vCPUs (AMD EPYC).", "a search for a fragment's poses with the learned potential PET-MAD (117 atoms): 1,048 s on 16 vCPUs (AMD EPYC).", "a search for a fragment's poses among spectators with the learned potential PET-MAD (137 atoms): 655 s on 16 vCPUs (Intel Xeon).", "r²SCAN+rVV10 single point on a slab in our DFT code, with a search for lower electronic states, 2 runs (120 to 137 atoms): 326 to 1,401 s each on 16 vCPUs (AMD EPYC, Intel Xeon).", "optB88-vdW single point on a slab in our DFT code, with a search for lower electronic states, 2 runs (120 to 137 atoms): 104 to 153 s each on 16 vCPUs (AMD EPYC).", "RPBE single point on a slab in our DFT code, with a search for lower electronic states, 2 runs (120 to 137 atoms): 114 to 133 s each on 16 vCPUs (AMD EPYC).", "a run of our DFT code that needed more memory (137 atoms): 335 s on 16 vCPUs (AMD EPYC).", "rev-vdW-DF2 single point on a slab in our DFT code, with a search for lower electronic states (137 atoms): 620 s on 32 vCPUs (Intel Xeon).", "rev-vdW-DF2 force constants of an adsorbate by finite differences in our DFT code, 3 runs (137 atoms): 1,821 to 4,408 s each on 16 vCPUs (AMD EPYC, Intel Xeon)."]}